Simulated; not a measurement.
{"formula": "Mg2Rh12B7", "space_group": "P-6", "property": "optical response and colour of a metal", "method": {"name": "r²SCAN", "program": "dft", "known_error": "In our tests on 21 metals, its reflectance near 633 nm missed the measured one by 4 percentage points in the median, but by 19 to 28 in copper, TiN and AuAl₂, and in an earlier test by 38 in VN."}, "notes": ["The spectrum is that of independent particles, without local fields or spin–orbit coupling. The free electrons' damping isn't calculated, but taken as 0.1 eV. The transitions between bands are smeared by 0.1 eV, and their lifetimes, which would smooth peaks and dips, are left out.", "A reflectance is a flat surface's at normal incidence, and the colour is that of its mirror reflection in daylight. They and ε are means over polarisations. The film is free-standing and has that mean ε, and the sunlight is AM1.5G. The sphere is far smaller than the wavelength, and a value for a range is a mean over photon energy.", "The lowest plasmon is taken as the first energy at which ε₁ rises through zero with an ε₂ under 2, or under 5 if that zero is sharp. The strongest peak of energy loss can lie far higher. Over 8 eV ε₁ often grazes zero, so the plasmon can be many eV wide, and another zero could have counted. Its energy hasn't been tested against measurement."], "structure": {"cell": {"a": 8.687, "c": 3.789}, "sites": [["Mg", "1a", 0, 0, 0], ["Mg", "1d", "1/3", "2/3", 0.5], ["Rh", "3j", 0.1165, 0.4402, 0], ["Rh", "3j", 0.3843, 0.2035, 0], ["Rh", "3k", 0.0658, 0.7999, 0.5], ["Rh", "3k", 0.5511, 0.1201, 0.5], ["B", "1e", "2/3", "1/3", 0], ["B", "3j", 0.0782, 0.6596, 0], ["B", "3k", 0.2855, 0.0575, 0.5]], "relaxed_in": "r²SCAN", "starting_structure": "a calculated one from the Alexandria database"}, "values": {"unscreened_plasma_energy_of_free_electrons_eV": 2.21, "least_unscreened_plasma_energy_over_polarisations_eV": 2.09, "polarisation_of_plasmon_and_onset": "along c", "lowest_plasmon_eV": 16.85, "interband_onset_eV": null, "reflectance_percent": {"450 nm": 51, "550 nm": 58, "633 nm": 60, "650 nm": 59}, "permittivity_at_633_nm": {"ε1": -2.1, "ε2": 27}, "interband_ε2": {"0.5 eV": 80, "0.75 eV": 59, "1 eV": 48, "1.25 eV": 43, "1.5 eV": 34, "2 eV": 26, "3 eV": 13, "5 eV": 8.9}, "plasmonic_quality_−ε1/ε2_at_633_nm": 0.08, "colour_CIELAB": {"L*": 81, "a*": 0, "b*": 7, "C*": 7}, "sunlight_absorbed_by_an_opaque_piece_percent": 40, "daylight_through_a_10_nm_film_percent": 21, "width_of_hyperbolic_range_eV": 0.0, "absorption_of_a_small_sphere_in_water_um2_per_um3": {"400 to 700 nm": 15, "700 to 1350 nm": 3.9}, "mean_interband_ε2_from_800_to_2500_nm": 51}, "ground_state": {"method": "r²SCAN", "program": "dft", "energy_above_hull_meV_per_atom": 76, "magnetic_order": "none"}, "notes_on_the_results": {"notes": ["The free electrons' plasma energy is 2.21 eV (2.1 across c and 2.4 along c). The plasmon is given for light polarised along c, where the crystal conducts best. That polarisation's ε₁ first rises through zero at 0.34 eV, but with an ε₂ of 91 that is too damped to count as a plasmon. The lowest zero that is sharp, or has little loss, is the plasmon at 16.85 eV.", "For light polarised along c, the ε₂ of the transitions between bands is already over 1 at 0.3 eV, the lowest energy that is looked at, so no onset is given. A clear window, in which it stays under 1 just above the plasmon, is looked for only where the plasmon lies under 5 eV.", "The absorption of a small sphere of it in water has no strong, clear peak between 0.5 and 5 eV, but rises to 51 μm² per μm³ by 5 eV. The sphere's plasmon needs ε₁ near −3.5 and a small ε₂.", "From 3.64 eV to 5.66 eV, ε₁ is negative for one polarisation and positive for another, and that is the widest of several such stretches. But to count as hyperbolic it has to be larger in size than ε₂ in both, and no such range is 0.05 eV wide. Within that stretch it comes nearest at 4.52 eV, where ε is −1.3 + 9.8i across c and 1.2 + 9.0i along c."]}, "run_times": {"this_property": ["r²SCAN single point with independent-particle optics (21 atoms, 300 k-points, 264 bands, k·p interpolation between the k-points): 1.7 min on 16 vCPUs (Intel Xeon)."]}}